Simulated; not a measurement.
{"formula": "TlScGeBr6", "space_group": "P312", "property": "Bader charges", "method": {"name": "r²SCAN+rVV10, with Bader's analysis of the density", "program": "our DFT code", "known_error": "In our tests on over 100 crystals, our DFT code's and VASP's mean charges of an element differed by 0.01 e in the median, and by about 0.3 e at most, in perchlorates, where our DFT code's match a calculation with all the electrons."}, "notes": ["A Bader charge is not an oxidation state: in a salt it's usually smaller, and in an alloy it also counts how the atoms share the space.", "Our own script averages the atoms' charges, and gives any maximum of the density on a bond between two like atoms of a non-metal or metalloid to those atoms.", "The values leave out spin–orbit coupling.", "The remaining notes are on the crystal's structure and ground state.", "The gap of a halide in r²SCAN+rVV10 is typically 25 to 35% too narrow, by our tests."], "structure": {"cell": {"a": 7.064, "c": 6.893}, "sites": [["Tl", "1a", 0, 0, 0], ["Sc", "1d", "1/3", "2/3", 0.5], ["Ge", "1f", "2/3", "1/3", 0.5], ["Br", "6l", 0.0139, 0.3797, 0.2742]], "relaxed_in": "r²SCAN+rVV10", "starting_structure": "a calculated one from the Alexandria database"}, "values": {"mean_charges_e": {"Tl": 0.73, "Sc": 1.92, "Ge": 1.03, "Br": -0.61}, "mean_basin_volumes_Å3": {"Tl": 32.5, "Sc": 10.5, "Ge": 17.3, "Br": 38.6}}, "ground_state": {"method": "r²SCAN+rVV10", "program": "our DFT code", "energy_above_hull_meV_per_atom": 35, "magnetic_order": "none"}, "run_times": {"this_property": ["Our DFT code, r²SCAN+rVV10 single point with Bader charges (9 atoms, 150 k-points): 40 s on 4 vCPUs (Intel Xeon)."]}}